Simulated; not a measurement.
{"formula": "Ca2Cu3GaAl4", "space_group": "P-4m2", "property": "plasma frequency and Fermi velocity", "method": {"name": "r²SCAN", "program": "The DFT code and BoltzTraP2 26.3.1", "known_error": "In our tests on 28 metals, its plasma frequencies missed the measured ones by 13% in the median and were mostly too high, most of all in the magnets Fe and FeSn, at 1.7 and 2.6 times the measured."}, "notes": ["BoltzTraP2 interpolated the bands from 720 irreducible k-points. The sums over the Fermi surface are at 300 K, without spin–orbit coupling. The plasma frequency is Drude's, unscreened. All electrons are taken to have one mean free path λ, which isn't calculated. Correlations that make electrons heavier are left out."], "values": {"plasma_frequency_eV": 5.68, "rms_fermi_velocity_1e5_m_per_s": 7.43, "resistivity_times_mean_free_path_1e-16_ohm_m2": 11.6, "lowest_plasma_frequency_eV": 4.61, "highest_plasma_frequency_eV": 6.15, "resistivity_times_mean_free_path_along_best_axis_1e-16_ohm_m2": 9.84, "resistivity_times_mean_free_path_along_worst_axis_1e-16_ohm_m2": 17.9}, "structure": {"cell": {"a": 4.162, "c": 10.499}, "sites": [["Ca", "2g", 0, 0.5, 0.2525], ["Cu", "1a", 0, 0, 0], ["Cu", "2g", 0, 0.5, 0.6293], ["Ga", "1b", 0.5, 0.5, 0], ["Al", "1c", 0.5, 0.5, 0.5], ["Al", "1d", 0, 0, 0.5], ["Al", "2g", 0, 0.5, 0.8604]], "relaxed_in": "r²SCAN", "starting_structure": "a calculated one from the Alexandria database"}, "ground_state": {"method": "r²SCAN", "program": "dft", "energy_above_hull_meV_per_atom": 79, "magnetic_order": "none"}, "notes_on_the_results": {"notes": ["The plasma frequency is 6.15 eV in the ab plane and 4.61 along c, with a root mean square of 5.68. On their own k-mesh, these sums have 0.41 states per eV and atom at the Fermi level.", "The resistivity times λ is 9.84 × 10⁻¹⁶ Ω m² in the ab plane and 17.9 along c, with a harmonic mean of 11.6."]}, "run_times": {"this_property": ["r²SCAN single point with band energies (10 atoms, 256 k-points, bands at 50 k-points): 28 s on 4 vCPUs (Intel Xeon).", "r²SCAN single point with band energies, 6 runs (10 atoms, 256 k-points): from 12 s (bands at 276 k-points) to 22 s (bands at 720 k-points) on 16 vCPUs (AMD EPYC), summing to 1.7 min.", "BoltzTraP2, band interpolation and Boltzmann transport, 4 runs (10 atoms, 6 bands): from 6 s (50 irreducible k-points) to 10 s (720 irreducible k-points) on 4 vCPUs (AMD EPYC), summing to 31 s.", "Together these used 32 vCPU-minutes."]}}